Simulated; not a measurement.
{"formula": "Al2GeO5", "space_group": "P-1", "property": "band gap", "method": {"name": "HSE06, without phonons or spin–orbit coupling, but for the values that name the coupling", "program": "dft"}, "notes": ["HSE06's band edges were sought on its k-mesh, at points where the ground state's bands lie at or near their edges, and where its own levels pointed to a narrower gap. So a place that symmetry doesn't fix is usually taken from those bands, and is only rough.", "Coordinates of k are in the reciprocal axes of the conventional cell."], "structure": {"cell": {"a": 5.641, "b": 7.262, "c": 8.03, "alpha": 73.91, "beta": 89.86, "gamma": 78.86}, "sites": [["Al", "2i", 0.0446, 0.3177, 0.2971], ["Al", "2i", 0.1409, 0.9025, 0.3898], ["Al", "2i", 0.3392, 0.1078, 0.0885], ["Al", "2i", 0.4484, 0.7083, 0.6974], ["Ge", "2i", 0.2059, 0.7015, 0.066], ["Ge", "2i", 0.309, 0.2944, 0.6679], ["O", "2i", 0.048, 0.2918, 0.0597], ["O", "2i", 0.0583, 0.2833, 0.5475], ["O", "2i", 0.1367, 0.8826, 0.631], ["O", "2i", 0.1639, 0.8989, 0.159], ["O", "2i", 0.2519, 0.5117, 0.7326], ["O", "2i", 0.258, 0.4882, 0.2438], ["O", "2i", 0.3215, 0.1185, 0.3183], ["O", "2i", 0.3732, 0.1029, 0.8625], ["O", "2i", 0.4425, 0.7256, 0.4607], ["O", "2i", 0.4465, 0.7171, 0.9284]], "relaxed_in": "r²SCAN", "starting_structure": "a guess, made by putting other elements into another crystal's structure, and relaxing or resizing it with learned potentials"}, "values": {"band_gap_eV": 6.04, "gap_type": "indirect", "valence_top_at": "near k = (−0.28, 0.22, 0.19)", "conduction_bottom_at": "Γ", "least_direct_gap_eV": 6.12, "least_direct_gap_at": "Γ", "band_gap_with_spin_orbit_eV": 6.04}, "ground_state": {"method": "r²SCAN", "program": "dft", "energy_above_hull_meV_per_atom": 0, "band_gap_eV": 4.86, "magnetic_order": "none"}, "notes_on_the_results": {"notes": ["Spin–orbit coupling doesn't change the gap in r²SCAN on this structure, and so is taken not to change HSE06's."], "on_the_method": {"known_error": "In our tests on 19 crystals other than halides to which it gave over 6 eV, HSE06 missed the measured gap, mostly an edge of absorption, by 0.65 eV on average, and was usually too narrow."}}, "run_times": {"this_property": ["HSE06 single point with band energies (32 atoms, 18 k-points, bands at 1 k-point): 19 s on 16 vCPUs (AMD EPYC).", "r²SCAN+SOC single point with band energies (32 atoms, 36 k-points, with a search for the band edges over many further k-points): 29 s on 16 vCPUs (AMD EPYC).", "Together these used 13 vCPU-minutes.", "Of these, the runs added for a study of the band edges with spin–orbit coupling (methods run: r²SCAN+SOC) used 7.7 vCPU-minutes.", "A calculation may also rest on runs that weren't added for it."]}}